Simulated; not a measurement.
{"reaction": "BCl2(SH) → BCl2 + SH", "what": "Loss of SH from dichloro(sulfanyl)borane as a radical, in the gas", "ligands": {"SH": "sulfanyl"}, "about": "Each species is calculated as one uncharged molecule in vacuum, in its lowest form found, whatever its form in a real solid, liquid or vapour. Molecules are chosen to fill series, and some have never been made.", "series": ["Loss of SH from MCl2(SH) as a radical, in the gas", "Loss of X from BCl2X as a radical, in the gas", "Loss of SH from B(SH)Z2 as a radical, in the gas"], "method": {"program": "Our DFT code, in Gaussian basis sets, with all electrons and scalar relativity (X2C).", "structures": "Shapes, conformers and spins were searched with the learned potential OrbMol-v2. The lowest few of each spin were then relaxed in PBE0-D3(BJ), which also gave the harmonic vibrations. That used x2c-TZVPPall on C and H, and the energies' basis on other atoms.", "energies": "Single points on those structures, each with a search for lower electronic states, in x2c-TZVPPall (quadruple zeta from K on) with added diffuse functions, and with no counterpoise correction. Open shells are unrestricted, and so is a singlet where that lowers it. Each species has the spin that is lowest in ωB97M-V, which is the main method. ωB97M(2) is a double hybrid.", "CCSD(T)": "On restricted Hartree–Fock orbitals, in x2c-TZVPPall, plus MP2's change on going to x2c-QZVPPall with added diffuse functions. Hf to Hg instead have cc-pwCVTZ-PP and cc-pwCVQZ-PP, with core potentials. The valence is correlated, with any shells just under it, and the rest is frozen. It isn't extrapolated to a complete basis.", "ωB97M-V in PySCF": "A repeat in a second code, PySCF, on the same structures, in def2-TZVPPD, which has core potentials beyond Kr and otherwise no relativity.", "thermal_terms": "An ideal gas at 1 bar, of rigid rotors with PBE0-D3(BJ)'s unscaled harmonic vibrations. The entropy of modes under about 100 cm⁻¹ is damped by Grimme's formula. Only one conformer counts, so entropies and free energies of floppy molecules are rough. All the methods share these terms, and the spin–orbit shift.", "charges_and_bond_orders": "Intrinsic charges and spin populations come from our DFT code's own form of intrinsic atomic orbitals, and bond orders are Wiberg–Mayer indices in similar orbitals.", "spin_orbit_coupling": "Only degenerate radicals' first-order lowering is counted, from their PBE0 orbitals, or for a free atom from our DFT code's built-in PBE atom."}, "check_against_measurements": "This reaction counts as unchecked, as the check had too few cases like it. On 36 measured main-group bond enthalpies (nearly all to H, halogens or alkyls, and none of them to Ga or In), ωB97M-V is off by a mean of 10 kJ/mol (3.1%), and passes the marks that were set beforehand.", "check_of_the_search": "Of 139 random reactions that were searched again, with 2.5 times the effort and other random starts, 0 of 263 species and 2 of 32 saddles came out over 4 kJ/mol lower. The largest fall in a barrier was 41 kJ/mol (13%). The reaction enthalpies moved by a mean of 0.1 kJ/mol (0.04%). That leaves out 1 whose repeat hadn't ended.", "products_less_reactants": {"enthalpy_at_298_K_kJ_per_mol": {"ωB97M-V": 445.1, "PBE0-D3(BJ)": 432.6, "r²SCAN-D4": 420.3, "ωB97M(2)": 442.6, "CCSD(T)": 432.9, "ωB97M-V in PySCF": 445.3}, "agreement": "The 6 values agree on its sign. They span 25 kJ/mol, or 6% of ωB97M-V's.", "its_parts_kJ_per_mol": {"ωB97M-V electronic energy": 457.2, "spin–orbit shift": -2.3, "PBE0-D3(BJ) zero-point energy": -15.4, "heating to 298 K": 5.6}, "PBE0-D3(BJ)_entropy_at_298_K_J_per_mol_K": 155, "ωB97M-V_Gibbs_energy_at_1_bar_kJ_per_mol": {"298 K": 399, "500 K": 367, "700 K": 336}, "D3(BJ)_dispersion's_part_of_PBE0's_value_kJ_per_mol": 6.8}, "the_broken_bond_in_PBE0-D3(BJ)": {"ligand": "SH", "distances_Å": {"B–S": 1.787}, "bond_order": 1.32, "relaxed_force_constant_N_per_m": 344, "ligand's_intrinsic_charge_e": 0.09, "ligand's_Bader_charge_e": -0.55, "electronic_energy_to_part_the_unrelaxed_fragments_kJ_per_mol": 448, "their_relaxation_afterwards_kJ_per_mol": {"the rest": -4, "the ligand": 0}}, "ceilings_on_the_rate": {"method": "A rough ceiling, as no path was searched: the equilibrium constant, times the rate at which the two products would rejoin if every collision of hard spheres 5 Å across did so, and at most kT/h. A barrier to rejoining, a change of spin or the need to line up makes the real rate lower, perhaps by powers of ten. It's the forward rate alone, in the high-pressure limit, so a small molecule at a reactor's pressure can be far slower, and a surface far faster. The rates aren't checked against measurements, and an error of 10 kJ/mol changes one 8-fold at 300 °C. The methods share their entropies, whose error can be tenfold too, and isn't in the spread.", "200 °C": {"log10_of_the_rate_per_s": {"ωB97M-V": -31.1, "PBE0-D3(BJ)": -29.7, "r²SCAN-D4": -28.4, "ωB97M(2)": -30.8, "CCSD(T)": -29.8}, "spread_across_methods_in_powers_of_ten": 2.7, "in_ωB97M-V": {"set_by": "the products' parting", "ΔH_kJ_per_mol": 445, "log10_of_the_prefactor_of_exp(−ΔH/RT)_per_s": 18.0}}, "300 °C": {"log10_of_the_rate_per_s": {"ωB97M-V": -22.6, "PBE0-D3(BJ)": -21.4, "r²SCAN-D4": -20.3, "ωB97M(2)": -22.4, "CCSD(T)": -21.5}, "spread_across_methods_in_powers_of_ten": 2.3, "in_ωB97M-V": {"set_by": "the products' parting", "ΔH_kJ_per_mol": 445, "log10_of_the_prefactor_of_exp(−ΔH/RT)_per_s": 18.0}}, "400 °C": {"log10_of_the_rate_per_s": {"ωB97M-V": -16.6, "PBE0-D3(BJ)": -15.6, "r²SCAN-D4": -14.7, "ωB97M(2)": -16.4, "CCSD(T)": -15.7}, "spread_across_methods_in_powers_of_ten": 1.9, "in_ωB97M-V": {"set_by": "the products' parting", "ΔH_kJ_per_mol": 444, "log10_of_the_prefactor_of_exp(−ΔH/RT)_per_s": 17.9}}}, "species": [{"species": "BCl2(SH)", "name": "dichloro(sulfanyl)borane", "formula": "HBCl2S", "spin": "singlet", "starts_relaxed": {"by the learned potential": 24, "by DFT, until clearly higher": 3}, "in_PBE0-D3(BJ)": {"bonds_to_the_centre": [{"ligand": "Cl", "count": 2, "distances_Å": {"B–Cl": 1.747}, "bond_order": 1.18, "relaxed_force_constant_N_per_m": 346, "ligand's_intrinsic_charge_e": -0.07}, {"ligand": "SH", "count": 1, "distances_Å": {"B–S": 1.787}, "bond_order": 1.32, "relaxed_force_constant_N_per_m": 344, "ligand's_intrinsic_charge_e": 0.09}], "angles_degrees": {"Cl–B–Cl": [120], "Cl–B–S": [118, 123]}, "centre's_charge_e": {"intrinsic": 0.04, "Bader": 1.95}, "dipole_moment_D": 1.18, "highest_filled_level_eV": -8.37, "orbital_gap_eV": 6.94, "zero_point_energy_kJ_per_mol": 43.5, "entropy_at_298_K_J_per_mol_K": 311, "strongest_harmonic_infrared_bands_[cm⁻¹,km/mol]": [[397, 14], [792, 88], [977, 263], [1014, 216], [2711, 2]], "atoms_Å": "B 0.000 0.000 0.000; Cl -0.595 1.006 -1.298; Cl 1.594 -0.705 -0.114; S -0.956 -0.352 1.468; H -2.035 0.364 1.114"}}, {"species": "BCl2", "name": "boron dichloride", "formula": "BCl2", "spin": "doublet", "⟨S²⟩_in_ωB97M-V": 0.752, "starts_relaxed": {"by the learned potential": 8, "by DFT, until clearly higher": 3}, "in_PBE0-D3(BJ)": {"bonds_to_the_centre": [{"ligand": "Cl", "count": 2, "distances_Å": {"B–Cl": 1.719}, "bond_order": 1.35, "relaxed_force_constant_N_per_m": 373, "ligand's_intrinsic_charge_e": -0.01}], "angles_degrees": {"Cl–B–Cl": [125]}, "centre's_charge_e": {"intrinsic": 0.02, "Bader": 1.42}, "centre's_intrinsic_spin_population": 0.88, "dipole_moment_D": 0.28, "highest_filled_level_eV": -6.45, "orbital_gap_eV": 4.4, "zero_point_energy_kJ_per_mol": 11.9, "entropy_at_298_K_J_per_mol_K": 270, "strongest_harmonic_infrared_bands_[cm⁻¹,km/mol]": [[282, 1], [703, 19], [1008, 388]], "atoms_Å": "B 0.000 0.000 0.000; Cl -1.614 -0.338 0.486; Cl 0.955 -0.980 -1.041"}}, {"species": "SH", "name": "sulfanyl radical", "formula": "HS", "smiles": "[SH]", "spin": "doublet", "⟨S²⟩_in_ωB97M-V": 0.753}], "run_times": ["search over shapes, conformers and spins, with the learned potential OrbMol-v2, 3 runs (2 to 5 atoms): 9 to 34 s each on 4 vCPUs (AMD EPYC, Intel Xeon).", "PBE0-D3(BJ) relaxations and vibrations, in our DFT code, 3 runs (2 to 5 atoms): 5 to 121 s each on 4 vCPUs (AMD EPYC, Intel Xeon).", "single points in four functionals, with PBE0's charges and bond orders, in our DFT code, 3 runs (2 to 5 atoms): 8 to 31 s each on 4 vCPUs (AMD EPYC).", "CCSD(T) in a triple-zeta basis, and MP2 in a quadruple-zeta one, in our DFT code (5 atoms): 15 s on 8 vCPUs (AMD EPYC).", "CCSD(T) in a triple-zeta basis, and MP2 in a quadruple-zeta one, in our DFT code, 2 runs (2 to 3 atoms): 4 to 8 s each on 4 vCPUs (AMD EPYC).", "PBE0-D3(BJ) single points of the two unrelaxed fragments, in our DFT code (3 atoms): 6 s on 4 vCPUs (AMD EPYC)."]}